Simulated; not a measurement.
{"formula": "TiRuRhAl", "space_group": "F-43m", "property": "Seebeck coefficient against doping and temperature", "of": {"carriers": "holes"}, "method": {"name": "Boltzmann equation at a constant relaxation time, on HSE06's bands with spin–orbit coupling, as our own script fitted them to its levels and r²SCAN's", "program": "The DFT code and BoltzTraP2 26.3.1", "known_error": "In our tests on five undoped semimetals at 300 K, it had the wrong sign in two, and missed the measured coefficients by 8 to 79 μV/K, while it gave another, Fe₂VAl, a false gap of about 1 eV. In later tests with the DFT code on ScAs and WSi₂, whose bands overlap by over 1 eV, it had the right signs, and missed their small coefficients by up to 7 μV/K. In our tests on 16 doped crystals with gaps under 1 eV in r²SCAN, it missed 66 measured coefficients by 20 μV/K in the median, and nine in ten by under 70."}, "notes": ["BoltzTraP2 interpolated the bands from 191 k-points that symmetry leaves distinct, and misses further points near the edges by about 2 meV.", "In an intermetallic compound of a transition metal, HSE06 can make the gap far too wide.", "The undoped values hang on the gap, and the coefficient above all on the assumption that electrons and holes have the same relaxation time. At 300 K they hold only for a perfect crystal, since a real one's defects can outnumber so few carriers.", "Each mass is that of one parabolic band with as many holes and the same conductivity or Seebeck coefficient. Those are of the holes alone, and count the undoped crystal's own among them.", "While one sign of carrier conducts, the coefficient depends on how the relaxation time changes with energy, and not on its length. The second set of values has scattering in proportion to the density of states, which in doped crystals missed measurements by more, nearly always falling short, and sometimes had the wrong sign.", "Doping only moves the Fermi level in the static crystal's bands, which is crude at 10²¹ per cm³. Phonon drag and polarons are left out, and whether the crystal can be so doped or so heated isn't calculated.", "The remaining notes are on the crystal's structure and ground state.", "In an intermetallic compound, boride, carbide or silicide of a transition metal, the gap in r²SCAN can be too wide as well as too narrow."], "caution": "Some of these results are doubtful; see the notes after them.", "values": {"net_doping_per_cm3": [1e+18, 1e+19, 1e+20, 1e+21], "seebeck_coefficient_microvolt_per_K": {"300 K": [410, 228, 95, 25], "600 K": [191, 322, 162, 50], "900 K": [62, 173, 206, 77]}, "seebeck_coefficient_with_scattering_by_density_of_states_microvolt_per_K": {"300 K": [328, 151, 56, 6], "600 K": [359, 254, 106, 12], "900 K": [256, 252, 145, 20]}, "conductivity_over_relaxation_time_1e18_per_ohm_m_s": {"300 K": [0.11, 1.0, 9.9, 84], "600 K": [0.25, 1.0, 9.8, 83], "900 K": [1.7, 2.0, 9.6, 80]}, "undoped_seebeck_coefficient_microvolt_per_K": {"300 K": 50, "600 K": 36, "900 K": 47}, "undoped_seebeck_coefficient_with_scattering_by_density_of_states_microvolt_per_K": {"300 K": 693, "600 K": 357, "900 K": 256}, "undoped_conductivity_over_relaxation_time_1e18_per_ohm_m_s": {"300 K": 0.001, "600 K": 0.22, "900 K": 1.7}, "undoped_carriers_of_each_sign_per_cm3": {"300 K": 5500000000000000.0, "600 K": 1.3e+18, "900 K": 1.1e+19}, "fermi_level_below_the_valence_band_top_eV": {"300 K": [-0.05, 0.01, 0.13, 0.47], "600 K": [-0.14, -0.05, 0.11, 0.46], "900 K": [-0.13, -0.1, 0.07, 0.44]}, "conductivity_mass_in_electron_masses": {"300 K": [0.26, 0.27, 0.28, 0.33], "600 K": [0.28, 0.28, 0.29, 0.34], "900 K": [0.29, 0.29, 0.3, 0.35]}, "seebeck_mass_in_electron_masses": {"300 K": [0.52, 0.56, 0.73, 0.82], "600 K": [0.67, 0.68, 0.74, 0.85], "900 K": [0.73, 0.73, 0.76, 0.89]}, "highest_power_factor_over_relaxation_time_1e10_W_per_m_K2_s": {"300 K": 8.9, "600 K": 27, "900 K": 51}, "doping_at_that_power_factor_per_cm3": {"300 K": 1e+20, "600 K": 2e+20, "900 K": 4e+20}, "seebeck_coefficient_at_that_power_factor_microvolt_per_K": {"300 K": 93, "600 K": 121, "900 K": 121}, "with_a_coefficient_of_at_least_100_microvolt_per_K": {"highest_power_factor_over_relaxation_time_1e10_W_per_m_K2_s": {"300 K": 8.9}, "doping_at_that_power_factor_per_cm3": {"300 K": 9e+19}, "seebeck_coefficient_at_that_power_factor_microvolt_per_K": {"300 K": 100}}, "gap_of_these_bands_eV": 0.45}, "structure": {"cell": {"a": 6.048}, "sites": [["Ti", "4a", 0, 0, 0], ["Ru", "4c", 0.25, 0.25, 0.25], ["Rh", "4d", 0.75, 0.75, 0.75], ["Al", "4b", 0.5, 0.5, 0.5]], "relaxed_in": "r²SCAN", "starting_structure": "a calculated one from the Alexandria database"}, "ground_state": {"method": "r²SCAN", "program": "dft", "energy_above_hull_meV_per_atom": 0, "magnetic_order": "none"}, "notes_on_the_results": {"notes": ["The bands are r²SCAN's, corrected by a fit to HSE06's own levels at 58 k-points. Near the edges the fit misses a point that is left out of it by about 4 meV, on average.", "The bands have a gap of 0.45 eV, against a gap of 0.05 eV in r²SCAN with spin–orbit coupling.", "Within 0.3 eV of their top, the valence bands have maxima at Γ (one valley, shared by 2 bands) and at Γ (one valley, 0.08 eV lower).", "The undoped crystal's own electrons and holes change the coefficient by 10 μV/K or more up to 10¹⁹ per cm³ at 600 K and up to 10¹⁹ at 900 K, and the second set's often at heavier doping and lower temperature too. Those values hang on the gap, and on giving electrons and holes the same relaxation time.", "The highest power factor is sought among the dopings of 10¹⁷ to 10²¹ per cm³ that give the coefficient the carriers' own sign, and leave the Fermi level within 0.5 eV of the gap. At 300 K its coefficient is under 100 μV/K in size, so the carriers' own conduction of heat would leave a poor thermoelectric."]}, "run_times": {"this_property": ["r²SCAN+SOC single point with band energies, 7 runs (4 atoms, 1,024 k-points): from 7 s (bands at 10 k-points) to 20 s (bands at 17 k-points) on 4 vCPUs, summing to 1.7 min.", "Gaussian-process model of a hybrid's correction to the bands, 3 runs: 1 to 2 s each on 4 vCPUs (AMD EPYC), summing to 4 s.", "HSE06+SOC single point with band energies, 2 runs (4 atoms, 5×5×5 k-mesh, light settings): 47 s (bands at 28 k-points) and 54 s (bands at 20 k-points) on 16 vCPUs (Intel Xeon).", "BoltzTraP2, band interpolation and Boltzmann transport (4 atoms, 12 bands, 191 irreducible k-points): 23 s on 4 vCPUs (AMD EPYC).", "BoltzTraP2, band interpolation and search for valleys (4 atoms, 12 bands, 191 irreducible k-points): 31 s on 4 vCPUs (AMD EPYC).", "Together these used 37 vCPU-minutes."]}}